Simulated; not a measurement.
{"formula": "Sr3Cu2O4Cl2", "space_group": "I4/mmm", "property": "altermagnetism and spin splitting", "method": {"name": "r²SCAN+U (U = 3 eV on Cu)", "program": "dft", "known_error": "Its classing of a given order agreed with a second analysis for all 137 antiferromagnets in our tests, so it is as sure as the calculated order and structure."}, "notes": ["The remaining notes are on the crystal's structure and ground state.", "In our tests on ten oxides and oxychlorides of divalent Cu, the gap in r²SCAN with a U missed measured ones by 0.4 eV on average, and was from 1.0 too narrow to 0.4 too wide.", "r²SCAN+U can choose the wrong magnetic order, or give one to a crystal that really has none."], "values": {"is_altermagnet": false, "largest_spin_moment_within_a_sphere_μB": 0.56}, "structure": {"cell": {"a": 3.95, "c": 22.615}, "sites": [["Sr", "2a", 0, 0, 0], ["Sr", "4e", 0, 0, 0.1499], ["Cu", "4e", 0, 0, 0.4252], ["O", "8g", 0, 0.5, 0.0761], ["Cl", "4e", 0, 0, 0.2977]], "relaxed_in": "r²SCAN+U (U = 3 eV on Cu)", "starting_structure": "a calculated one, made by putting other elements into a structure from the Materials Project or the Crystallography Open Database and relaxing it with the learned potential PET-OMat"}, "ground_state": {"method": "r²SCAN+U", "program": "dft", "energy_above_hull_meV_per_atom": 0, "magnetic_order": "antiferromagnetic"}, "notes_on_the_results": {"notes": ["In the calculated order, spins are opposed in all of the Cu–Cu pairs at 3.38 Å and in all at 3.95 Å. The real crystal's pattern can be another.", "It isn't an altermagnet, since a translation takes one spin's atoms to the other's, which makes the two spins' bands the same at every k-point. None of the orders that were searched is one."]}}